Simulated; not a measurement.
{"formula": "Cu2HgSnTeSe3", "space_group": "Cm", "property": "phonon spectrum", "method": {"name": "harmonic phonons by finite displacements in r²SCAN+rVV10", "program": "The DFT code for the forces and phonopy 4.13 for the dynamical matrices, with our own scripts for the force constants, their interpolation and the sums", "known_error": "In our tests on crystals that r²SCAN makes metals without moments, the entropy at 298 K was typically 2% from the measured one and at worst 13% too low (13 crystals), the highest optical frequency at Γ, without any longitudinal shift, typically 4% and at worst 14% (14), and the zone's boundary wasn't tested. Those tests had phonopy's usual interpolation, and not this one, which hasn't been tested against measurement. It's least sure for the softest sound waves, which it can make too stiff or too soft, and so for the displacements, above all in layers, chains or molecules."}, "notes": ["The force constants are from frozen waves at 6 distinct wavevectors, on a superlattice that is at least 11 Å across.", "The electrons are smeared by 0.15 eV, which weakens any anomaly that comes from the Fermi surface.", "The sums over the modes are given whether or not the crystal survives to each temperature, and leave out anharmonicity, thermal expansion and the electrons' part.", "The k-points can move a metal's low modes far: in our tests a denser mesh raised one by half in one metal, and made a large imaginary one real in another.", "An instability that the Fermi surface causes between the calculated wavevectors could be missed, as could a weak one to a uniform strain.", "The Debye temperature is that of a Debye spectrum with the same mean frequency, and can lie far from the usual one, which rests on the sound waves.", "Wavevectors q are in the reciprocal axes of the conventional cell. After ≡ comes the shortest equivalent one.", "The values leave out spin–orbit coupling.", "The remaining notes are on the crystal's structure and ground state.", "r²SCAN+rVV10 puts Cu's and Ag's filled d levels too high, so such a compound's gap is typically 0.6 to 1.1 eV too narrow, and can close."], "caution": "Some of these results are doubtful; see the notes after them.", "structure": {"cell": {"a": 8.395, "b": 8.381, "c": 7.148, "beta": 125.47}, "sites": [["Cu", "4b", 0, 0.2364, 0], ["Hg", "2a", 0.4913, 0, 0.4813], ["Sn", "2a", 0.9774, 0, 0.4819], ["Te", "2a", 0.381, 0, 0.7805], ["Se", "2a", 0.8843, 0, 0.7687], ["Se", "4b", 0.3508, 0.2574, 0.2052]], "relaxed_in": "r²SCAN+rVV10", "starting_structure": "a calculated one from the Open Quantum Materials Database"}, "values": {"has_imaginary_modes": false, "highest_frequency_cm-1": 230, "optical_frequencies_at_gamma_cm-1": [33, 34, 48, 61, 68, 69, 122, 124, 135, 150, 159, 162, 164, 168, 170, 176, 181, 194, 201, 208, 226], "frequencies_at_zone_boundary_cm-1": {"q = (0, 0, 1/2)": [24, 28, 36, 42, 44, 51, 59, 63, 87, 103, 126, 129, 153, 162, 164, 165, 170, 175, 176, 182, 192, 204, 211, 230], "q = (1, 0, 0) ≡ (0, 1, 0)": [28, 31, 32, 36, 44, 45, 56, 65, 102, 113, 122, 130, 143, 149, 167, 168, 173, 175, 181, 183, 192, 202, 207, 230], "q = (1, 0, 1/2)": [28, 30, 33, 37, 42, 47, 60, 65, 105, 111, 122, 133, 143, 153, 164, 167, 168, 175, 181, 183, 193, 201, 209, 228], "q = (1/2, 1/2, 1/2)": [33, 35, 39, 48, 56, 61, 66, 67, 98, 101, 121, 125, 144, 154, 160, 162, 165, 177, 183, 186, 196, 203, 217, 224], "q = (1/2, 1/2, 0)": [33, 36, 38, 48, 57, 61, 66, 68, 95, 100, 123, 125, 145, 154, 159, 160, 167, 176, 185, 185, 195, 205, 218, 221]}, "dispersion_cm-1": {"(ζ, 0, 0)": {"ζ = 0": [0, 0, 0, 33, 34, 48, 61, 68, 69, 122, 124, 135, 150, 159, 162, 164, 168, 170, 176, 181, 194, 201, 208, 226], "ζ = 1/4*": [17, 21, 34, 34, 47, 51, 58, 68, 70, 120, 124, 131, 150, 158, 160, 164, 166, 175, 179, 182, 194, 203, 209, 225], "ζ = 1/2*": [25, 31, 37, 38, 54, 54, 66, 67, 86, 112, 123, 127, 149, 154, 159, 165, 166, 175, 183, 185, 193, 206, 210, 225], "ζ = 3/4*": [27, 33, 36, 38, 49, 52, 59, 62, 105, 108, 122, 128, 145, 150, 163, 167, 171, 174, 184, 184, 192, 205, 208, 228], "ζ = 1": [28, 31, 32, 36, 44, 45, 56, 65, 102, 113, 122, 130, 143, 149, 167, 168, 173, 175, 181, 183, 192, 202, 207, 230]}, "(0, ζ, 0)": {"ζ = 0": [0, 0, 0, 33, 34, 48, 61, 68, 69, 122, 124, 135, 150, 159, 162, 164, 168, 170, 176, 181, 194, 201, 208, 226], "ζ = 1/4*": [15, 17, 32, 35, 42, 50, 59, 69, 70, 120, 125, 134, 148, 158, 160, 161, 171, 173, 177, 182, 194, 200, 212, 224], "ζ = 1/2*": [26, 32, 35, 37, 52, 55, 64, 68, 72, 115, 126, 132, 144, 156, 159, 161, 174, 176, 179, 183, 195, 200, 215, 223], "ζ = 3/4*": [30, 32, 34, 39, 47, 50, 56, 66, 93, 113, 124, 130, 143, 152, 163, 165, 175, 176, 179, 183, 193, 201, 211, 227], "ζ = 1": [28, 31, 32, 36, 44, 45, 56, 65, 102, 113, 122, 130, 143, 149, 167, 168, 173, 175, 181, 183, 192, 202, 207, 230]}, "(0, 0, ζ)": {"ζ = 0": [0, 0, 0, 33, 34, 48, 61, 68, 69, 122, 124, 135, 150, 159, 162, 164, 168, 170, 176, 181, 194, 201, 208, 226], "ζ = 1/8*": [12, 13, 25, 34, 35, 48, 60, 67, 68, 123, 124, 132, 150, 160, 160, 164, 169, 172, 175, 181, 194, 201, 209, 226], "ζ = 1/4*": [20, 23, 37, 37, 40, 54, 56, 64, 66, 124, 126, 126, 151, 160, 162, 164, 170, 175, 175, 181, 193, 202, 210, 228], "ζ = 3/8*": [23, 27, 37, 41, 43, 53, 60, 64, 75, 113, 126, 128, 152, 161, 163, 165, 171, 175, 175, 182, 193, 203, 211, 229], "ζ = 1/2": [24, 28, 36, 42, 44, 51, 59, 63, 87, 103, 126, 129, 153, 162, 164, 165, 170, 175, 176, 182, 192, 204, 211, 230]}}, "density_of_states": {"bin_width_cm-1": 20, "percent_of_modes": [0, 14, 12, 8, 2, 5, 8, 10, 16, 12, 8, 4]}, "mean_frequency_cm-1": 125, "mean_frequency_by_element_cm-1": {"Cu": 119, "Hg": 59, "Sn": 133, "Te": 118, "Se": 150}, "debye_temperature_of_the_mean_frequency_K": 239, "widest_gap_cm-1": 7, "branch_groups": [{"branches": 12, "range_cm-1": [0, 135], "kinetic_energy_percent": {"Cu": 30, "Hg": 23, "Se": 22, "Sn": 13, "Te": 12}}, {"branches": 12, "range_cm-1": [142, 230], "kinetic_energy_percent": {"Se": 53, "Cu": 20, "Te": 13, "Sn": 12}}], "zero_point_energy_meV_per_atom": 23.2, "vibrational_free_energy_meV_per_atom": {"50 K": 22, "100 K": 15, "200 K": -13, "298 K": -52, "600 K": -215, "1000 K": -491}, "vibrational_entropy_J_per_K_mol_atoms": {"50 K": 8.2, "100 K": 18.6, "200 K": 33.2, "298 K": 42.6, "600 K": 59.7, "1000 K": 72.4}, "isochoric_heat_capacity_J_per_K_mol_atoms": {"50 K": 11.0, "100 K": 18.7, "200 K": 23.0, "298 K": 24.0, "600 K": 24.7, "1000 K": 24.9}, "isochoric_specific_heat_at_298_K_J_per_g_K": 0.237, "mean_on_site_force_constant_N_per_m": {"Cu": 63, "Hg": 65, "Sn": 161, "Te": 127, "Se": 120}, "rms_displacement_along_one_axis_at_298_K_Å": {"Cu": 0.144, "Hg": 0.159, "Sn": 0.109, "Te": 0.115, "Se": 0.116}, "rms_displacement_along_one_axis_at_0_K_Å": {"Cu": 0.055, "Hg": 0.045, "Sn": 0.04, "Te": 0.04, "Se": 0.044}, "rms_displacement_by_axis_at_298_K_Å": {"Cu": {"a": 0.143, "b": 0.14, "c": 0.147}, "Hg": {"a": 0.157, "b": 0.169, "c": 0.147}, "Sn": {"a": 0.111, "b": 0.112, "c": 0.106}, "Te": {"a": 0.113, "b": 0.12, "c": 0.119}, "Se": {"a": 0.116, "b": 0.117, "c": 0.113}}}, "ground_state": {"method": "r²SCAN+rVV10", "program": "dft", "energy_above_hull_meV_per_atom": 30, "magnetic_order": "none"}, "notes_on_the_results": {"notes": ["For the interpolation, each force constant is shared among its pair's periodic images, with weights that fall as the seventh power of their distance, and the shares are then adjusted to meet Born and Huang's conditions of rotational invariance and zero stress. That leaves the modes at the superlattice's own wavevectors as they were calculated.", "The zone's boundary is listed only where a wave doubles the cell. The softest mode there has 63% of its kinetic energy on Hg and 16% on Se, and moves the atoms mostly along b. Hg moves furthest.", "It's calculated as a metal, without LO–TO splitting, so if the real crystal has a gap, the top of each band of modes may be too low.", "The dispersion's lines are in the reciprocal axes of the conventional cell, and run from Γ up to the wave that doubles the primitive cell. A point with * is interpolated, which is least sure for the lowest branches, and can make a real mode imaginary, or an imaginary one real."]}, "run_times": {"this_property": ["r²SCAN+rVV10 single point, 121 runs: from 21 s (8 atoms, 480 k-points) to 80 s (16 atoms, 240 k-points) on 16 vCPUs (AMD EPYC), summing to 1.8 h.", "phonopy, phonon spectrum and thermal properties from given force constants (8 atoms): 1 s on 4 vCPUs (AMD EPYC).", "phonopy, phonon spectrum and thermal properties from given force constants (8 atoms): 1 s on 1 vCPU (Intel Xeon).", "phonopy, phonon density of states from given force constants (8 atoms): 1 s on 1 vCPU (Intel Xeon).", "phonopy, phonon dispersion from given force constants (8 atoms): 1 s on 1 vCPU (Intel Xeon).", "Together these used 29 vCPU-hours."]}}